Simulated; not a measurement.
{"formula": "C12H13NO3S", "space_group": "P2_1", "property": "effective masses", "method": {"name": "r²SCAN+rVV10 without spin–orbit coupling or phonons, as the bare bands' conductivity masses, averaged over each edge's carriers at 300 K", "program": "The DFT code and BoltzTraP2 26.3.1"}, "notes": ["A carrier's mass is the harmonic mean over directions.", "The distance to the next band is the least at one k-point, among the states within 0.1 eV of the edge.", "A density-of-states mass gives the effective density of states at 300 K, and can lie under the conductivity mass where a band isn't parabolic.", "Values are capped at 50 mₑ. A heavier mass is only rough, and the interpolation's noise can make it far too light.", "Coordinates of k are in the reciprocal axes of the conventional cell.", "The remaining notes are on the crystal's structure and ground state.", "In a crystal of molecules, the gap in r²SCAN+rVV10 was typically 35 to 45% narrower than by G₀W₀ in our tests."], "caution": "Some of these results are doubtful; see the notes after them.", "values": {"electron_mass_mₑ": 6.6, "electron_masses_by_direction_mₑ": {"along a": 3.8, "along b": 5.8, "normal to the ab plane": 43}, "electron_density_of_states_mass_mₑ": 7.0, "effective_density_of_conduction_states_at_300_K_per_cm3": 4.6e+20, "conduction_bottom_at": "Γ", "distance_to_the_next_conduction_band_eV": 0.0, "hole_mass_mₑ": 21, "hole_masses_by_direction_mₑ": {"along a": 9.5, "along b": 31, "normal to the ab plane": "over 50"}, "hole_density_of_states_mass_mₑ": 11, "effective_density_of_valence_states_at_300_K_per_cm3": 9.3e+20, "valence_top_at": "zone-boundary point k = (0.5, 0, −0.5)", "distance_to_the_next_valence_band_eV": 0.0}, "structure": {"cell": {"a": 5.144, "b": 5.63, "c": 20.385, "beta": 93.77}, "sites": [["C", "2a", 0.0386, 0.0097, 0.3067], ["C", "2a", 0.0855, 0.2947, 0.395], ["C", "2a", 0.0957, 0.6683, 0.571], ["C", "2a", 0.154, 0.214, 0.334], ["C", "2a", 0.1546, 0.7784, 0.0857], ["C", "2a", 0.1423, 0.3861, 0.6593], ["C", "2a", 0.2026, 0.5, 0.2282], ["C", "2a", 0.2121, 0.4628, 0.5976], ["C", "2a", 0.3308, 0.4082, 0.1152], ["C", "2a", 0.3632, 0.5886, 0.1733], ["C", "2a", 0.4103, 0.3256, 0.5624], ["C", "2a", 0.4156, 0.8037, 0.9049], ["H", "2a", 0.0898, 0.95, 0.2587], ["H", "2a", 0.1187, 0.4956, 0.0216], ["H", "2a", 0.1728, 0.4556, 0.4157], ["H", "2a", 0.1463, 0.7312, 0.5231], ["H", "2a", 0.1992, 0.2644, 0.1272], ["H", "2a", 0.2289, 0.226, 0.6807], ["H", "2a", 0.3227, 0.6993, 0.8648], ["H", "2a", 0.2818, 0.9433, 0.9183], ["H", "2a", 0.3636, 0.1362, 0.5619], ["H", "2a", 0.4211, 0.3854, 0.5118], ["H", "2a", 0.3963, 0.8454, 0.4124], ["H", "2a", 0.4329, 0.1149, 0.8101], ["H", "2a", 0.4524, 0.6859, 0.947], ["O", "2a", 0.0418, 0.9419, 0.0567], ["O", "2a", 0.0321, 0.0137, 0.7743], ["O", "2a", 0.2571, 0.8088, 0.1488], ["N", "2a", 0.2027, 0.5586, 0.0652], ["S", "2a", 0.3979, 0.3582, 0.2915]], "relaxed_in": "r²SCAN+rVV10", "starting_structure": "a measured one from the Crystallography Open Database"}, "ground_state": {"method": "r²SCAN+rVV10", "program": "dft", "energy_above_hull_meV_per_atom": 178, "magnetic_order": "none"}, "notes_on_the_results": {"notes": ["Holes, whose edge lies at the zone-boundary point k = (0.5, 0, −0.5): 9.48 mₑ along a, 31.3 along b and 440 normal to the ab plane, with a harmonic mean of 21.5. Their density-of-states mass, with all bands and valleys, is 11.1 mₑ. At the edge's own wavevector, the next band lies 0.02 eV lower. Among the states within 0.1 eV of the edge, that vertical distance falls to zero.", "HSE06 puts the conduction bottom at zone-boundary point k = (0.5, 0.5, −0.5), so the electrons' masses may differ from these.", "HSE06 puts the valence top at zone-boundary point k = (0.5, 0.5, −0.5), so the holes' masses may differ from these."], "on_the_method": {"known_error": "We have no test on crystals of molecules or on bands as narrow as its electrons' and holes', whose masses depend strongly on the functional, and whose real carriers often hop as small polarons."}}, "run_times": {"this_property": ["r²SCAN+rVV10 single point with band energies, 5 runs (60 atoms, 16 k-points): from 12 s (bands at 1 k-point) to 3.6 min (bands at 320 k-points) on 16 vCPUs, summing to 6.5 min.", "BoltzTraP2, band interpolation and Boltzmann transport (60 atoms, 8 bands, 161 irreducible k-points): 3 s on 4 vCPUs (AMD EPYC).", "Together these used 1.7 vCPU-hours."]}}